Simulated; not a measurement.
{"formula": "TlAg3TiTe4", "space_group": "P-43m", "property": "effective masses", "method": {"name": "r²SCAN+rVV10 without spin–orbit coupling or phonons, as the bare bands' conductivity masses, averaged over each edge's carriers at 300 K", "program": "The DFT code and BoltzTraP2 26.3.1", "known_error": "Without spin–orbit coupling, masses in compounds of Tl, Pb, Bi, Po or At can be far off, and in our tests on two lead chalcogenides were about four times the measured ones or more."}, "notes": ["The distance to the next band is the least at one k-point, among the states within 0.1 eV of the edge.", "Spin–orbit coupling on its heavy atoms can change the masses markedly.", "Spin–orbit coupling splits a degenerate valence top, and in our tests on nine cubic crystals made the holes' density-of-states mass 1.8 times lighter.", "Coordinates of k are in the reciprocal axes of the conventional cell.", "The remaining notes are on the crystal's structure and ground state.", "r²SCAN+rVV10 puts Cu's and Ag's filled d levels too high, so such a compound's gap is typically 0.6 to 1.1 eV too narrow, and can close.", "With spin–orbit coupling a gap in r²SCAN+rVV10 is usually too narrow, so it needn't be nearer the real one than the gap without."], "caution": "Some of these results are doubtful; see the notes after them.", "values": {"electron_mass_mₑ": 2.0, "electron_density_of_states_mass_mₑ": 5.8, "effective_density_of_conduction_states_at_300_K_per_cm3": 3.5e+20, "conduction_bottom_at": "X", "distance_to_the_next_conduction_band_eV": 0.17, "hole_mass_mₑ": 0.64, "hole_density_of_states_mass_mₑ": 2.0, "effective_density_of_valence_states_at_300_K_per_cm3": 7.2e+19, "valence_top_at": "R", "distance_to_the_next_valence_band_eV": 0.0}, "structure": {"cell": {"a": 6.672}, "sites": [["Tl", "1a", 0, 0, 0], ["Ag", "3c", 0, 0.5, 0.5], ["Ti", "1b", 0.5, 0.5, 0.5], ["Te", "4e", 0.2726, 0.2726, 0.2726]], "relaxed_in": "r²SCAN+rVV10", "starting_structure": "a calculated one from the Open Quantum Materials Database"}, "ground_state": {"method": "r²SCAN+rVV10", "program": "dft", "energy_above_hull_meV_per_atom": 85, "magnetic_order": "none"}, "notes_on_the_results": {"notes": ["Three bands meet at the valence top, to within 5 meV.", "HSE06 puts the conduction bottom near k = (0.5, 0.17, 0.17), so the electrons' masses may differ from these."]}, "run_times": {"this_property": ["r²SCAN+rVV10 single point with band energies, 2 runs (9 atoms, 32 k-points): 7 s (bands at 19 k-points) and 10 s (bands at 1 k-point) on 4 vCPUs.", "r²SCAN+rVV10 single point with band energies, 5 runs (9 atoms, 32 k-points): from 7 s (bands at 66 k-points) to 24 s (bands at 320 k-points) on 16 vCPUs (AMD EPYC), summing to 73 s.", "BoltzTraP2, band interpolation and Boltzmann transport (9 atoms, 7 bands, 395 irreducible k-points): 11 s on 4 vCPUs (AMD EPYC).", "Together these used 21 vCPU-minutes."]}}